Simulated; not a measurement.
{"formula": "Cs3VS4", "space_group": "Pnma", "property": "band gap", "method": {"name": "HSE06, without phonons or spin–orbit coupling, but for the values that name the coupling", "program": "dft", "known_error": "We have no test on such crystals, and in our tests on other compounds of early transition metals HSE06 was usually wider than the measured gap, mostly an edge of absorption, by 0.4 to 1.0 eV."}, "notes": ["Coordinates of k are in the reciprocal axes of the conventional cell."], "values": {"band_gap_eV": 2.88, "gap_type": "direct", "valence_top_at": "Γ", "conduction_bottom_at": "Γ", "least_direct_gap_eV": 2.88, "band_gap_with_spin_orbit_eV": 2.87}, "structure": {"cell": {"a": 9.702, "b": 11.416, "c": 9.687}, "sites": [["Cs", "4c", 0.1523, 0.25, 0.0913], ["Cs", "8d", 0.0425, 0.5387, 0.2926], ["V", "4c", 0.2231, 0.25, 0.5193], ["S", "4c", 0.0167, 0.25, 0.4362], ["S", "4c", 0.2122, 0.25, 0.7404], ["S", "8d", 0.1716, 0.5943, 0.9537]], "relaxed_in": "r²SCAN+rVV10", "starting_structure": "a measured one from the Crystallography Open Database"}, "ground_state": {"method": "r²SCAN+rVV10", "program": "dft", "energy_above_hull_meV_per_atom": 0, "band_gap_eV": 2.11, "magnetic_order": "none"}, "notes_on_the_results": {"notes": ["The valence bands are as high at the zone-boundary point k = (0, 0, 0.5), to within 0.01 eV.", "The gap with spin–orbit coupling is HSE06's, less the 0.01 eV that the coupling takes from the gap in r²SCAN on this structure."]}, "run_times": {"this_property": ["HSE06 single point with band energies (32 atoms, 4 k-points, bands at 4 k-points): 39 s on 32 vCPUs (AMD EPYC).", "r²SCAN single point (32 atoms, 8 k-points): 15 s on 4 vCPUs (AMD EPYC).", "r²SCAN single point (32 atoms, 36 k-points): 18 s on 16 vCPUs (AMD EPYC).", "r²SCAN single point with band energies, 2 runs (32 atoms, 8 k-points): 16 s (bands at 15 k-points) and 54 s (bands at 47 k-points) on 16 vCPUs (AMD EPYC).", "r²SCAN+SOC single point with band energies (32 atoms, 8 k-points, with a search for the band edges over many further k-points): 47 s on 16 vCPUs (AMD EPYC).", "Together these used 58 vCPU-minutes.", "Of these, the runs added for a study of the band edges with spin–orbit coupling (methods run: r²SCAN, r²SCAN+SOC) used 37 vCPU-minutes.", "A calculation may also rest on runs that weren't added for it."]}}